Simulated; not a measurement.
{"formula": "PuRhGa", "space_group": "P-62m", "property": "plasma frequency and Fermi velocity", "method": {"name": "r²SCAN", "program": "The DFT code and BoltzTraP2 26.3.1", "known_error": "In our tests on 28 metals, its plasma frequencies missed the measured ones by 13% in the median and were mostly too high, most of all in the magnets Fe and FeSn, at 1.7 and 2.6 times the measured."}, "notes": ["BoltzTraP2 interpolated the bands from 280 irreducible k-points. The sums over the Fermi surface are at 300 K, without spin–orbit coupling. The plasma frequency is Drude's, unscreened. All electrons are taken to have one mean free path λ, which isn't calculated. Correlations that make electrons heavier are left out.", "In reality an actinide's 5f bands are much changed by spin–orbit coupling and by correlation, which are left out, so these figures are only a rough guide wherever those bands reach the Fermi level.", "These are the figures of the magnetic order that is given, and can change much with that order.", "The remaining notes are on the crystal's structure and ground state.", "A partly filled 5f shell has several states in r²SCAN, and a calculation can end in one that is up to 0.1 eV per atom above the lowest, with another gap and another ranking of the magnetic orders. In our tests, r²SCAN's volumes for metals with moments on plutonium ran from 6% too small to 10% too large.", "The ground state's moments on plutonium are the spins alone, without the orbital moments that spin–orbit coupling brings. The real moments on plutonium, and their order, may be quite different, and in many such metals they vanish.", "DFT can miss strong correlation in the 5f bands of plutonium, so the real states at the Fermi level may be quite different.", "r²SCAN can give a metal moments that are too large, or that the real one lacks, and can choose the wrong order."], "caution": "The crystal's structure or ground state is in some doubt; see the notes after the results.", "values": {"plasma_frequency_eV": 1.29, "rms_fermi_velocity_1e5_m_per_s": 1.08, "resistivity_times_mean_free_path_1e-16_ohm_m2": 36.6, "lowest_plasma_frequency_eV": 1.26, "highest_plasma_frequency_eV": 1.35, "resistivity_times_mean_free_path_along_best_axis_1e-16_ohm_m2": 36.3, "resistivity_times_mean_free_path_along_worst_axis_1e-16_ohm_m2": 37.3}, "structure": {"cell": {"a": 7.072, "c": 3.955}, "sites": [["Pu", "3f", 0.4223, 0, 0], ["Rh", "1a", 0, 0, 0], ["Rh", "2d", "1/3", "2/3", 0.5], ["Ga", "3g", 0.759, 0, 0.5]], "relaxed_in": "r²SCAN", "starting_structure": "a calculated one from the Materials Project"}, "ground_state": {"method": "r²SCAN", "program": "dft", "energy_above_hull_meV_per_atom": 0, "magnetic_order": "antiferromagnetic"}, "notes_on_the_results": {"notes": ["The plasma frequency is 1.26 eV in the ab plane and 1.35 along c, with a root mean square of 1.29. On their own k-mesh, these sums have 1.04 states per eV and atom at the Fermi level.", "The resistivity times λ is 36.3 × 10⁻¹⁶ Ω m² in the ab plane and 37.3 along c, with a harmonic mean of 36.6.", "The remaining notes are on the crystal's structure and ground state.", "In its magnetic order, a distortion shifts atoms by up to 0.06 Å, which is averaged out in the structure that is given."]}, "run_times": {"this_property": ["r²SCAN single point with band energies, 5 runs (18 atoms, 384 k-points, spin-polarised): from 7.1 min (bands at 117 k-points) to 10 min (bands at 320 k-points) on 16 vCPUs (AMD EPYC), summing to 42 min.", "BoltzTraP2, band interpolation and Boltzmann transport, 3 runs (18 atoms, 26 bands): from 6 s (117 irreducible k-points) to 7 s (280 irreducible k-points) on 4 vCPUs (Intel Xeon), summing to 20 s.", "Together these used 11 vCPU-hours."]}}